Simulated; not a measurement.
{"formula": "SrIn2Sn2", "space_group": "P-3m1", "property": "electric field gradients and quadrupole couplings", "method": {"name": "r²SCAN", "program": "dft", "known_error": "In our tests on 74 crystals, 83 quadrupole couplings of various elements lay typically 10% from the measured ones, and within 25% four times in five, though small ones can be far off."}, "notes": ["The gradients are for atoms at rest. Vzz is the tensor's principal value of largest size. A coupling is the size of eQVzz/h, for the isotope's tabulated quadrupole moment Q (Stone, IAEA, INDC(NDS)-0833, 2021).", "Spin–orbit coupling is left out, which can move the gradients at and beside In and Sn. In our tests it moved some heavy elements' by next to nothing, and Bi's in Bi₂Se₃ by over half.", "The remaining notes are on the crystal's structure and ground state.", "r²SCAN puts grey tin, the reference for Sn, about 0.1 eV per atom too far below white tin, the metal (against the real difference in Mehl et al., arXiv:2010.07168). So a metal's formation energy can be about 0.1 eV too high for each Sn atom, as our fit to measured intermetallics also finds, with a wide scatter. That changes its energy above the hull only where elemental Sn is a competing phase."], "caution": "Some of these results are doubtful; see the notes after them.", "values": {"sites": {"Sr": {"Vzz_1e21_V_per_m2": 1.22, "asymmetry": 0.0, "isotope": "87Sr", "quadrupole_coupling_size_MHz": 9.03, "highest_NQR_line_MHz": 1.5}, "In": {"Vzz_1e21_V_per_m2": 3.08, "asymmetry": 0.0, "Vzz_axis": "along c (towards a neighbouring Sn)", "isotope": "115In", "quadrupole_coupling_size_MHz": 57.5, "highest_NQR_line_MHz": 9.58}, "Sn": {"Vzz_1e21_V_per_m2": -2.79, "asymmetry": 0.0}}}, "structure": {"cell": {"a": 4.792, "c": 7.962}, "sites": [["Sr", "1a", 0, 0, 0], ["In", "2d", "1/3", "2/3", 0.3634], ["Sn", "2d", "1/3", "2/3", 0.7491]], "relaxed_in": "r²SCAN", "starting_structure": "a calculated one from the Alexandria database"}, "ground_state": {"method": "r²SCAN", "program": "dft", "energy_above_hull_meV_per_atom": 8, "magnetic_order": "none"}, "notes_on_the_results": {"notes": ["By Löwdin's projections, In's p orbital along the axis of Vzz holds 0.60 electrons, and the two across it 0.61 each on average. These counts move charge from anions to cations, so they compare only between sites with like neighbours, and to about 0.03 electron. In our tests an imbalance of under 0.2 electron followed the gradient poorly.", "At Sr and Sn, a coarser mesh of k-points may change the gradient by up to a quarter, or by 0.04 × 10²¹ V/m² where it is small."]}, "run_times": {"this_property": ["r²SCAN single point with electric field gradients (5 atoms, 3,087 k-points): 14 s on 16 vCPUs (AMD EPYC).", "r²SCAN single point with electric field gradients (5 atoms, 1,352 k-points): 16 s on 4 vCPUs (AMD EPYC).", "r²SCAN single point (5 atoms, 756 k-points): 14 s on 4 vCPUs (AMD EPYC).", "Together these used 5.7 vCPU-minutes."]}}